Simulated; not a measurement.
{"formula": "BaNiPtGe2", "space_group": "I-4m2", "property": "orbital make-up of the electronic states", "method": {"name": "r²SCAN, with Löwdin's projections of the states", "program": "our DFT code", "known_error": "In our tests on 61 crystals, our DFT code and VASP agreed within 0.05 eV on a centre and 1 point on a share nine times in ten, but another choice of orbitals often changes a share by 10 to 60% of itself, and typically moves a centre by 0.1 eV, or by 0.3 for an early metal's d and 0.7 for a metal's p."}, "notes": ["Our DFT code projects the states on free atoms' orbitals, made orthogonal by Löwdin's method, and our own script averages over energy, so counts and shares are approximate.", "A shell's centre is the mean energy of the middle 80% of its filled states, over all its element's atoms, and its marks are the means around their 10% and 90% points. Its count includes its share of the bonds, so a formally empty shell has one too.", "Energies are from the Fermi level, and states are counted down to −12 eV, or −17 for Ba 5p, Ge 4s and Ge 4p. A shell may have gaps between its marks, so its centre is a mean and needn't be a level. Weight in a distant band can pull a mark far out, and the centre too.", "Densities of states are of both spins, and are converged to about 5%, except beside narrow peaks and in dips. Those at the Fermi level are averaged over about 0.1 eV, so beside a steep edge they take in its tail.", "The rest of the states lies in shells that aren't named, such as most elements' outer s, or in no orbital, as between the atoms. Most metals' empty p shells aren't projected on, so their neighbours' counts and shares take in part of that weight.", "The empty d shell of Ba is projected on for the shares, and not for the counts.", "The d shell of Ba is wide enough to take in part of the neighbours' states, so its weight at the Fermi level can be too high.", "These states are calculated without spin–orbit coupling, which would split Ba 5p and Pt 5d."], "structure": {"cell": {"a": 4.295, "c": 11.651}, "sites": [["Ba", "2a", 0, 0, 0], ["Ni", "2c", 0, 0.5, 0.25], ["Pt", "2d", 0, 0.5, 0.75], ["Ge", "4e", 0, 0, 0.3485]], "relaxed_in": "r²SCAN", "starting_structure": "a calculated one from the Alexandria database"}, "values": {"filled_shells": {"Ba 5p": {"electrons_per_atom": 6.0, "centre_eV": -13.78, "lower_mark_eV": -14.0, "upper_mark_eV": -13.1}, "Ni 3d": {"electrons_per_atom": 8.9, "centre_eV": -1.87, "lower_mark_eV": -3.0, "upper_mark_eV": -0.8}, "Pt 5d": {"electrons_per_atom": 9.0, "centre_eV": -4.01, "lower_mark_eV": -5.8, "upper_mark_eV": -1.8}, "Ge 4s": {"electrons_per_atom": 1.6, "centre_eV": -8.84, "lower_mark_eV": -10.4, "upper_mark_eV": -2.9}, "Ge 4p": {"electrons_per_atom": 3.2, "centre_eV": -3.24, "lower_mark_eV": -6.0, "upper_mark_eV": -0.7}}, "states_at_the_fermi_level_per_eV_per_atom": 0.57, "mean_states_per_eV_per_atom_in_ranges_from_the_fermi_level": {"−1.5 to 0 eV": 0.6, "−0.3 to 0 eV": 0.56, "0 to 0.3 eV": 0.6, "0 to 1.5 eV": 0.51}, "shares_at_the_fermi_level_percent": {"Ge 4p": 33, "Ni 3d": 26, "Ba 5d": 15, "Pt 5d": 13, "Ge 4s": 4, "the rest": 8}, "states_at_the_fermi_level_per_eV_per_atom_of_its_element": {"Ba 5d": 0.44, "Ni 3d": 0.75, "Pt 5d": 0.38, "Ge 4s": 0.054, "Ge 4p": 0.47}}, "ground_state": {"method": "r²SCAN", "program": "our DFT code", "energy_above_hull_meV_per_atom": 100, "magnetic_order": "none"}, "notes_on_the_results": {"notes": ["Within 1.5 eV of the Fermi level the density of states, per eV and atom and averaged over about 0.1 eV, is highest (0.95) at the lower end of that range. Within 1.5 eV of the Fermi level it is lowest (0.35) at +1.40 eV."]}, "run_times": {"this_property": ["Our DFT code, r²SCAN single point with density of states, 2 runs (5 atoms, 9×9×9 k-mesh, 16×16×16 k-mesh for the density of states): 2.0 min each on 4 vCPUs (Intel Xeon).", "Of these, the runs added for the analysis of the shells (methods run: r²SCAN) used 8.1 vCPU-minutes.", "Of these, the runs added for the analysis of the Fermi level (methods run: r²SCAN) used 8.2 vCPU-minutes.", "A calculation may also rest on runs that weren't added for it."]}}